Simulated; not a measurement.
{"formula": "Sc3Au2In2", "space_group": "Cmmm", "property": "altermagnetism and spin splitting", "method": {"name": "r²SCAN", "program": "dft", "known_error": "Its classing of a given order agreed with a second analysis for all 137 antiferromagnets in our tests, so it is as sure as the calculated order and structure."}, "notes": ["The values leave out spin–orbit coupling.", "The remaining notes are on the crystal's structure and ground state.", "r²SCAN can give a metal moments that are too large, or that the real one lacks, and can choose the wrong order."], "values": {"is_altermagnet": false, "largest_spin_moment_within_a_sphere_μB": 0.36}, "structure": {"cell": {"a": 4.314, "b": 21.087, "c": 3.228}, "sites": [["Sc", "2a", 0, 0, 0], ["Sc", "4i", 0, 0.162, 0], ["Au", "4j", 0, 0.2898, 0.5], ["In", "4j", 0, 0.4229, 0.5]], "relaxed_in": "r²SCAN", "starting_structure": "a calculated one from the Alexandria database"}, "ground_state": {"method": "r²SCAN", "program": "dft", "energy_above_hull_meV_per_atom": 87, "magnetic_order": "antiferromagnetic"}, "notes_on_the_results": {"notes": ["In the calculated order, spins are parallel out to 3.23 Å, and opposed in all of the Sc1–Sc1 pairs at 4.31 Å and in all at 5.39 Å. An element's sites are numbered as they come in the structure. The real crystal's pattern can be another.", "It isn't an altermagnet, since a translation takes one spin's atoms to the other's, which makes the two spins' bands the same at every k-point. None of the orders that were searched is one."]}}